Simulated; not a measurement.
{"formula": "ZnNiSnO4", "space_group": "Imma", "property": "band gap", "method": {"name": "HSE06, without phonons or spin–orbit coupling, but for the values that name the coupling", "program": "dft", "known_error": "In our tests on 44 magnetic insulators of 3d metals, HSE06 missed the measured gap, mostly an edge of absorption, by 0.7 eV on average, and was usually too wide."}, "notes": ["Whether the gap is direct is judged in the zone of the magnetic cell, which is twice as large as the crystal's primitive cell and folds its bands.", "Excitations within a partly filled d shell can absorb light far below this gap.", "That is with the moments along c, and is only an estimate, since a magnet's band edges may be other states in the two methods.", "The remaining notes are on the crystal's structure and ground state.", "r²SCAN+U can choose the wrong magnetic order, or give one to a crystal that really has none."], "values": {"band_gap_eV": 2.61, "gap_type": "direct", "least_direct_gap_eV": 2.61, "band_gap_with_spin_orbit_eV": 2.61, "sizes_of_the_largest_moments_within_atomic_spheres_μB": {"Ni": 1.71}}, "structure": {"cell": {"a": 5.98, "b": 6.229, "c": 8.556}, "sites": [["Zn", "4e", 0, 0.25, 0.6385], ["Ni", "4c", 0.25, 0.25, 0.25], ["Sn", "4a", 0, 0, 0], ["O", "8h", 0, 0.0183, 0.2373], ["O", "8i", 0.2336, 0.25, 0.0042]], "relaxed_in": "r²SCAN+U (U = 2.4 eV on Ni)", "starting_structure": "a calculated one from the Alexandria database"}, "ground_state": {"method": "r²SCAN+U", "program": "dft", "energy_above_hull_meV_per_atom": 7, "band_gap_eV": 1.56, "band_gap_with_spin_orbit_eV": 1.56, "magnetic_order": "antiferromagnetic"}, "notes_on_the_results": {"notes": ["Spin–orbit coupling doesn't change the gap in r²SCAN+U on this structure, and so is taken not to change HSE06's.", "The remaining notes are on the crystal's structure and ground state.", "The crystal lies 7 meV per atom above another structure of this formula, one built by analogy with a form of ZnNiGeO₄, in space group P4_122."]}, "run_times": {"this_property": ["HSE06 single point with band energies (28 atoms, 24 k-points, bands at 2 k-points, spin-polarised): 65 s on 16 vCPUs (AMD EPYC)."]}}